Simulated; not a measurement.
{"formula": "CuHg2InS4", "space_group": "Pmn2_1", "property": "point defect", "of": {"defect": "Co on Cu's site"}, "method": {"name": "HSE06 supercell at one k-point, with the atoms held where r²SCAN left them after a search in PBEsol, and corrected for its size", "program": "VASP 6.6.1, with our DFT code for the band gap and the permittivities, and pydefect 0.10.1 for the correction", "known_error": "Twelve levels of V to Ni in five semiconductors, none an oxide or halide, lay 0.2 eV too near the valence band on average and up to 0.75; those tests had no host whose gap r²SCAN closes."}, "notes": ["Charges from +4 to −2 were calculated, in a supercell of 48 atoms whose images lie 9.7 Å apart. There, at one mean-value k-point, away from Γ, VASP relaxed 34 defect structures with PBEsol, and then, with r²SCAN, the best at each charge that the defect held. A relaxation stops, often at its first step in the second functional, once it is predicted to gain under 4 meV more in the first or 8 meV in the second, and that gain is counted. One that runs out of steps may have up to 50 meV left. The size correction (after Kumagai and Oba) uses a static permittivity of 15.2 to 17.7 by axis, from our DFT code's perturbation theory with r²SCAN. That functional gives this crystal next to no gap, so the permittivity is a rough one, from a coarse k-mesh that avoids the points of high symmetry.", "Where Co has a partly filled d or f shell, its levels are less sure, since its structures and spins come from semilocal functionals, and a hybrid too can misplace such a shell.", "Only the nearest neighbours are listed, so longer bonds may be left out.", "The remaining notes are on the crystal's structure and ground state.", "r²SCAN puts Cu's and Ag's filled d levels too high, so such a compound's gap is typically 0.6 to 1.1 eV too narrow, and can close."], "caution": "Some of these results are doubtful; see the notes after them.", "structure": {"cell": {"a": 8.022, "b": 7.059, "c": 6.648}, "sites": [["Cu", "2a", 0, 0.1621, 0], ["Hg", "4b", 0.2488, 0.3318, 0.4942], ["In", "2a", 0, 0.8377, 0.4979], ["S", "2a", 0, 0.1577, 0.6538], ["S", "2a", 0, 0.8601, 0.1239], ["S", "4b", 0.2359, 0.3202, 0.1069]], "relaxed_in": "r²SCAN", "starting_structure": "a calculated one from the Alexandria database"}, "values": {"host_band_gap_eV": 0.72, "stable_charges": [1, 0], "further_charges_may_be_stable": true, "transition_levels": [{"charges": "+1/0", "above_valence_band_eV": null, "below_conduction_band_eV": null}]}, "ground_state": {"method": "r²SCAN", "program": "our DFT code", "energy_above_hull_meV_per_atom": 15, "magnetic_order": "none"}, "notes_on_the_results": {"notes": ["VASP then ran HSE06 on four of the defect's structures and on the perfect cell, with the atoms held. Those are the states that were stable in r²SCAN or might become so, with any other spin that lay lowest in PBEsol but that neither of the two could hold, and the hybrid hasn't tested any other charge. The valence-band top is the perfect cell's highest level, moved by r²SCAN's step from its k-point to the true top, and the gap of 0.7 eV is HSE06's by our DFT code. Spin–orbit coupling is left out, and may narrow that gap by up to a few tenths of an eV.", "As the Fermi level rises through the gap, the defect's charge goes from +1 to 0. (+1/0) isn't settled: at a charge of 0, a further electron may well be held like the one before it, but this method can't show by how much. It isn't known whether the defect can turn negative.", "Counting from the valence-band top, the study from r²SCAN's energies, in the same gap, has (+1/0) not settled.", "At a charge of +1, with three unpaired electrons and 92% of the atoms' spin on one Co, it has 4 S at 2.30 Å, where Cu had 4 S at 2.30 Å.", "In HSE06 some of the charge is in a band at a charge of +4 and +2, so those are left out.", "These further numbers aren't settled. By HSE06's own states, at +4, +2, +1 and 0, (+1/0) lies 0.78 eV inside the conduction band.", "In r²SCAN the crystal's bands meet or nearly do, so its step to the valence-band top is rough."]}, "run_times": {"this_property": ["Our DFT code, r²SCAN single point (16 atoms, 36 k-points): 11 s on 4 vCPUs (AMD EPYC 9R45).", "Our DFT code, HSE06 single point, 2 runs (16 atoms, 54 k-points): 1.8 to 2.6 min each on 16 vCPUs (AMD EPYC).", "Our DFT code, HSE06 single point with band energies (16 atoms, 54 k-points, bands at 4 k-points): 7.6 min on 16 vCPUs (AMD EPYC).", "Our DFT code, r²SCAN single point with band energies (16 atoms, 54 k-points, bands at 4 k-points): 28 s on 4 vCPUs (Intel Xeon 6975P-C).", "Our DFT code, r²SCAN DFPT permittivity and Born charges with their ground state (16 atoms, 36 k-points): 22 min on 4 vCPUs (AMD EPYC 9R45).", "Our DFT code, r²SCAN DFPT Γ-point phonons with their ground state (16 atoms, 36 k-points): 38 min on 16 vCPUs (AMD EPYC).", "pydefect, finite-size charge corrections, 38 runs: 1 to 2 s each on 4 vCPUs, summing to 70 s.", "Its runs, timed or not, include those on the perfect crystal, and the semilocal search for the defect's structures."]}}